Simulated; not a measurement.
{"formula": "NaBrO3", "space_group": "P2_13", "property": "relaxed structure and ground state", "method": {"name": "BLYP", "program": "dft", "in_general": "The crystal is relaxed with density functional theory in a plane-wave PAW code, using BLYP, a GGA functional, with spin. DFT starts from a learned potential's guess (PET-MAD or PET-OMat) where that lies near the starting structure, and from the starting structure too where the guess goes far. A few collinear magnetic orders are tried wherever a moment survives, and the relaxation keeps the starting symmetry unless such an order lowers it. All this is at 0 K, for perfectly ordered crystals, without zero-point energy, spin–orbit coupling, a Hubbard U or long-range dispersion forces."}, "values": {"volume_Å3_per_atom": 16.44, "density_g_per_cm3": 3.05, "formation_energy_eV_per_atom": -0.536, "band_gap_eV": 4.37, "least_direct_gap_eV": 4.37, "magnetic_order": "none"}, "structure": {"cell": {"a": 6.903}, "sites": [["Na", "4a", 0.0772, 0.0772, 0.0772], ["Br", "4a", 0.4083, 0.4083, 0.4083], ["O", "12b", 0.0074, 0.2117, 0.4001]], "relaxed_in": "BLYP", "starting_structure": "a measured one from the Crystallography Open Database", "before_relaxation": {"space_group": "P2_13", "cell": {"a": 6.707}, "sites": [["Na", "4a", 0.0775, 0.0775, 0.0775], ["Br", "4a", 0.4067, 0.4067, 0.4067], ["O", "12b", 0.0085, 0.2118, 0.4036]]}}, "measured": ["Measured at an unlisted temperature: a = 6.707 Å (Abrahams and Bernstein, Acta Crystallographica B 33, 3601, 1977; COD 2106225). The relaxed volume is 9.0% larger. In the measured cell, the relaxed fractional coordinates put every atom within 0.03 Å of its measured place."], "notes_on_the_results": {"notes": ["Relaxed NaBrO₃: space group P2_13, 20 atoms in the primitive cell, 16.44 Å³ per atom, 3.05 g/cm³", "Neighbours: Na has 6 O (3 at 2.46 and 3 at 2.59 Å) [NaO₆ octahedron, angles 82 to 106°]. Br has 3 O at 1.70 Å [BrO₃ trigonal pyramid]. O has 1 Br at 1.70 Å and 2 Na at 2.46 and 2.59 Å.", "Formation energy: −0.536 eV per atom, from bcc Na (space group Im-3m), solid Br₂ (space group Cmce) and O₂ molecules.", "Magnetism: no moments survive from a start with parallel spins.", "Band gap (BLYP): 4.37 eV, direct, at a point near k = (0.4, 0, 0). The valence bands are as high at a point near k = (0.4, 0, 0.13), to within 0.01 eV. Here k is in the reciprocal axes of the conventional cell."]}, "run_times": {"this_calculation": ["BLYP single point, 2 runs (20 atoms): 5 s (128 k-points) and 11 s (32 k-points, spin-polarised) on 4 vCPUs (AMD EPYC).", "BLYP relaxation (20 atoms, 32 k-points, 9 steps): 34 s on 4 vCPUs (AMD EPYC).", "BLYP single point with band energies, 2 runs (20 atoms, 32 k-points): 12 s (bands at 22 k-points) and 26 s (bands at 32 k-points) on 4 vCPUs (AMD EPYC).", "Together these used 5.9 vCPU-minutes."]}}